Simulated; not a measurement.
{"formula": "PrB2O4Cl", "space_group": "P-1", "property": "refractive index and optical absorption", "method": {"name": "r²SCAN by independent particles, moved to HSE06's gap, without excitons, local fields, phonons or spin–orbit coupling", "program": "our DFT code"}, "notes": ["The 4f electrons of Pr are held in the core, so every transition from or to them is missing, and the real crystal can absorb light below these onsets.", "The onsets share the error of HSE06's gap. In our tests on 19 crystals other than halides to which it gave over 6 eV, HSE06 missed the measured gap, mostly an edge of absorption, by 0.65 eV on average, and was usually too narrow.", "Coordinates of k are in the reciprocal axes of the conventional cell.", "The remaining notes are on the crystal's structure and ground state.", "Pr is calculated as trivalent, with its 4f electrons held in the core, so their moment and levels are left out. Its PAW file is pslibrary's, regenerated with an added f projector that was set by agreement with VASP.", "Pr's filled 4f level can really lie above the anions' bands, and narrow the gap greatly.", "The gap in r²SCAN is usually too narrow, unless a real 4f level lies inside it."], "values": {"refractive_index_at_long_wavelengths": 1.79, "electronic_permittivity": 3.19, "refractive_index_at_589_nm": 1.81, "refractive_index_at_589_nm_by_polarisation": {"at 12° from c": 1.78, "at 41° from b": 1.81, "at 24° from a": 1.83}, "birefringence_at_long_wavelengths": 0.046, "birefringence_at_589_nm": 0.047, "abbe_number": 51, "onset_of_direct_absorption_at_1_per_μm_eV": 6.85, "onset_above_band_gap_eV": 0.25, "onset_of_direct_absorption_at_10_per_μm_eV": 7.33, "direct_absorption_at_589_nm_per_μm": 0, "efficiency_of_an_ideal_solar_cell_0.5_μm_thick_by_direct_absorption_percent": 0.0}, "structure": {"cell": {"a": 4.218, "b": 6.573, "c": 8.125, "alpha": 82.1, "beta": 89.05, "gamma": 72.12}, "sites": [["Pr", "2i", 0.2118, 0.0321, 0.2215], ["B", "2i", 0.1692, 0.3489, 0.8533], ["B", "2i", 0.4339, 0.4376, 0.1934], ["O", "2i", 0.0956, 0.464, 0.176], ["O", "2i", 0.163, 0.1525, 0.9206], ["O", "2i", 0.3681, 0.7639, 0.7915], ["O", "2i", 0.4823, 0.3726, 0.8175], ["Cl", "2i", 0.1463, 0.2019, 0.5424]], "relaxed_in": "r²SCAN", "starting_structure": "a measured one from the Crystallography Open Database"}, "ground_state": {"method": "r²SCAN", "program": "our DFT code", "energy_above_hull_meV_per_atom": 0, "magnetic_order_without_4f_moments": "none"}, "notes_on_the_results": {"notes": ["Every transition is moved up by 0.87 eV, which makes the least direct gap 6.60 eV, as in HSE06. That is also its band gap, to within 0.02 eV.", "The transition across r²SCAN's least direct gap, at the zone-boundary point k = (0, 0, 0.5), is weak: its Kane energy 2|p|²/m is 0.05 eV, as a mean over polarisations. The first transition at that point whose mean Kane energy is 1 eV or more lies 1.39 eV higher.", "Some polarisation reaches 1 per μm at 6.81 eV, and at 7.13 eV all of them do, a spread of 0.32 eV. The first polarisation lies at 18° from a and the last at 14° from c, 78° apart.", "Up to 14 eV, the mean ε₂, smoothed, has a peak of 5.7 at 8.5 eV."], "on_the_method": {"known_error": "We have no test with 4f electrons held in the core, and in our tests on 54 other crystals with direct gaps over 1.2 eV, it missed the refractive index measured below the gap by 3% on average."}}, "run_times": {"this_property": ["Our DFT code, HSE06 single point with band energies (16 atoms, 30 k-points, bands at 7 k-points): 78 s on 16 vCPUs (AMD EPYC).", "Our DFT code, r²SCAN single point with independent-particle optics, 2 runs (16 atoms, 96 k-points): 17 s (1 k-point for the optics, 43 empty bands) and 97 s (60 empty bands) on 16 vCPUs (AMD EPYC).", "Together these used 51 vCPU-minutes."]}}